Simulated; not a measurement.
{"formula": "V3RuIr6", "space_group": "P2_1/m", "property": "plasma frequency and Fermi velocity", "method": {"name": "r²SCAN", "program": "The DFT code and BoltzTraP2 26.3.1", "known_error": "In our tests on 28 metals, its plasma frequencies missed the measured ones by 13% in the median and were mostly too high, most of all in the magnets Fe and FeSn, at 1.7 and 2.6 times the measured."}, "notes": ["BoltzTraP2 interpolated the bands from 11902 irreducible k-points. The sums over the Fermi surface are at 300 K, without spin–orbit coupling. The plasma frequency is Drude's, unscreened. All electrons are taken to have one mean free path λ, which isn't calculated. Correlations that make electrons heavier are left out.", "These are the figures of the magnetic order that is given, and can change much with that order.", "The remaining notes are on the crystal's structure and ground state.", "r²SCAN can give a metal moments that are too large, or that the real one lacks, and can choose the wrong order."], "caution": "The crystal's structure or ground state is in some doubt; see the notes after the results.", "structure": {"cell": {"a": 7.201, "b": 4.318, "c": 9.383, "beta": 109.27}, "sites": [["V", "2e", 0.0881, 0.25, 0.2329], ["V", "2e", 0.3012, 0.25, 0.0316], ["V", "2e", 0.6942, 0.25, 0.6306], ["Ru", "2e", 0.9036, 0.25, 0.4338], ["Ir", "2e", 0.0968, 0.25, 0.7318], ["Ir", "2e", 0.2961, 0.25, 0.531], ["Ir", "2e", 0.4948, 0.25, 0.3303], ["Ir", "2e", 0.5005, 0.25, 0.8335], ["Ir", "2e", 0.6997, 0.25, 0.1319], ["Ir", "2e", 0.8921, 0.25, 0.929]], "relaxed_in": "r²SCAN", "starting_structure": "a calculated one from the Alexandria database"}, "values": {"plasma_frequency_eV": 3.13, "rms_fermi_velocity_1e5_m_per_s": 3.07, "resistivity_times_mean_free_path_1e-16_ohm_m2": 17.5, "lowest_plasma_frequency_eV": 2.83, "highest_plasma_frequency_eV": 3.66, "resistivity_times_mean_free_path_along_best_axis_1e-16_ohm_m2": 13.3, "resistivity_times_mean_free_path_along_worst_axis_1e-16_ohm_m2": 21.2, "spin_polarisation_of_current_percent": 4}, "ground_state": {"method": "r²SCAN", "program": "dft", "energy_above_hull_meV_per_atom": 30, "magnetic_order": "ferromagnetic", "kind_of_order_is_decided_in_this_method": false}, "notes_on_the_results": {"notes": ["The plasma frequency is 3.66 eV along b, 2.84 at 13° from c and 2.83 at 13° from the normal to the bc plane, with a root mean square of 3.13.", "The resistivity times λ is 13.3 × 10⁻¹⁶ Ω m² along b, 20.3 at 4° from c and 21.2 at 4° from the normal to the bc plane, with a harmonic mean of 17.5.", "The mean plasma frequency is 2.26 eV for the majority spin and 2.17 eV for the minority spin, which add in squares. In these sums the two spins have 0.35 and 0.20 states per eV and atom, with root-mean-square velocities of 2.77 and 3.54 × 10⁵ m/s. With one relaxation time, the current's spin polarisation is 4%, in favour of the majority spin.", "The remaining notes are on the crystal's structure and ground state.", "The magnetic order is undecided, since the lowest states are too close to rank with confidence."]}, "run_times": {"this_property": ["r²SCAN single point with band energies, 62 runs (20 atoms, 320 k-points, spin-polarised): from 74 s (bands at 80 k-points) to 5.7 min (bands at 340 k-points) on 16 vCPUs, summing to 2.8 h.", "BoltzTraP2, band interpolation and Boltzmann transport, 4 runs (20 atoms, 22 bands): from 5 s (80 irreducible k-points) to 16 s (1,562 irreducible k-points) on 4 vCPUs (Intel Xeon), summing to 34 s.", "BoltzTraP2, band interpolation and Boltzmann transport, 2 runs (20 atoms, 22 bands): 56 s (4,139 irreducible k-points) and 7.4 min (11,902 irreducible k-points) on 32 vCPUs (Intel Xeon).", "Together these used 49 vCPU-hours."]}}